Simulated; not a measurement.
{"formula": "Fe3OF5", "space_group": "P1", "property": "relaxed structure and formation energy", "method": {"name": "r²SCAN+U (U = 2.5 eV on Fe)", "program": "dft", "known_error": "On oxides and halides with a U in our tests, it missed measured formation enthalpies by 0.03 eV per atom and volumes by 1% on average. Its competing phases and elements may have used any of our builds. Put on one zero, their energies agreed within 0.13 meV per atom in nine of ten, but about one magnetic run in fifty ended in another state."}, "notes": ["A learned potential took the relaxation's first steps, and DFT finished it. No distortion of lower symmetry was looked for, except any that an order of spins or orbitals brings, so the crystal may be unstable against one.", "The hull is built from a list of measured and predicted phases of these elements, in the same method. Most of those were relaxed by a learned potential and then loosely by DFT, which in a few left the potential's cell as it was.", "The energies of the metals with a U, and of O₂, F₂ and Cl₂, each have a shift that is fitted to measured formation enthalpies.", "In our tests on fluorides of Cr and Co, the method favoured the metal's higher valence by about 0.2 eV per metal atom, which bears on the energy above the hull.", "A label such as Fe1 counts that element's sites, in the structure's order.", "The formation energy is relative to Fe's fitted energy, O₂'s fitted energy and F₂'s fitted energy.", "In our tests on five chlorides and bromides, the gap in r²SCAN with a U was up to 1.5 eV too narrow. We have tested no fluoride, whose gap may be several eV too narrow.", "r²SCAN+U can choose the wrong magnetic order, or give one to a crystal that really has none."], "caution": "Some of these results are doubtful; see the notes after them.", "values": {"formation_energy_eV_per_atom": -2.361, "energy_above_hull_meV_per_atom": 37, "band_gap_eV": 0.91, "gap_is_direct": false, "least_direct_gap_eV": 0.95, "density_g_per_cm3": 4.35, "volume_Å3_per_atom": 11.8, "magnetic_order": "ferrimagnetic", "kind_of_order_is_decided_in_this_method": true, "net_moment_μB_per_formula_unit": 0.0, "dimensions_of_bonding": 3, "is_polar": true, "nearest_neighbours_Å": {"Fe–O": 1.83, "Fe–F": 1.98}, "neighbours": {"Fe1 and Fe4": "5 F at 2.00 to 2.18 Å and 1 O at 2.04 to 2.08 Å [FeF₅O octahedron, angles 78 to 105°]", "Fe2 and Fe6": "1 O at 1.83 to 1.90 Å and 5 F at 1.98 to 2.23 Å [FeOF₅ octahedron, uneven bonds, angles 71 to 109°]", "Fe3": "2 O at 1.84 and 1.88 Å and 4 F (1 at 2.03, 2 at 2.04 and 1 at 2.29 Å) [FeO₂F₄ octahedron, uneven bonds, angles 75 to 108°]", "Fe5": "6 F at 2.00 to 2.14 Å [FeF₆ octahedron, angles 78 to 103°]", "O1 and O2": "3 Fe at 1.83 to 2.08 Å", "F1, F2, F3, F4, F6 and F10": "3 Fe at 1.98 to 2.23 Å", "F5, F7, F8 and F9": "3 Fe at 1.98 to 2.29 Å"}, "shortest_distances_of_other_pairs_Å": {"Fe–Fe": 3.01}, "lowest_mixture_of_other_formulas": [{"formula": "FeF2", "space_group": "P4_2/mnm", "share_of_atoms": 0.667, "formation_energy_eV_per_atom": -2.537, "structure_is_from": "the Materials Project"}, {"formula": "Fe2O3", "space_group": "R-3c", "share_of_atoms": 0.185, "formation_energy_eV_per_atom": -1.703, "structure_is_from": "the Materials Project"}, {"formula": "FeF3", "space_group": "R-3c", "share_of_atoms": 0.148, "formation_energy_eV_per_atom": -2.638, "structure_is_from": "the Materials Project"}], "energy_above_that_mixture_meV_per_atom": 37}, "structure": {"cell": {"a": 4.697, "b": 5.684, "c": 7.961, "alpha": 91.7, "beta": 90.36, "gamma": 90.05}, "sites": [["Fe", "1a", 0, 0, 0], ["Fe", "1a", 0.0093, 0.6822, 0.6903], ["Fe", "1a", 0.4446, 0.5207, 0.0205], ["Fe", "1a", 0.4815, 0.8362, 0.3348], ["Fe", "1a", 0.4958, 0.1898, 0.665], ["Fe", "1a", 0.9914, 0.3646, 0.3259], ["O", "1a", 0.2008, 0.7075, 0.8915], ["O", "1a", 0.2903, 0.5424, 0.2316], ["F", "1a", 0.1818, 0.0434, 0.2363], ["F", "1a", 0.1816, 0.3962, 0.5835], ["F", "1a", 0.2754, 0.8891, 0.5708], ["F", "1a", 0.2944, 0.2201, 0.9048], ["F", "1a", 0.6881, 0.1575, 0.4308], ["F", "1a", 0.6919, 0.8, 0.0929], ["F", "1a", 0.6956, 0.4874, 0.775], ["F", "1a", 0.7748, 0.3083, 0.0873], ["F", "1a", 0.7914, 0.6632, 0.4623], ["F", "1a", 0.7918, 0.9746, 0.7558]], "relaxed_in": "r²SCAN+U (U = 2.5 eV on Fe)", "before_relaxation": {"source": "a calculated one from the Alexandria database", "space_group": "P1", "cell": {"a": 4.782, "b": 5.776, "c": 8.065, "alpha": 92.11, "beta": 90.42, "gamma": 90.02}, "sites": [["Fe", "1a", 0, 0, 0], ["Fe", "1a", 0.0064, 0.6806, 0.6882], ["Fe", "1a", 0.4485, 0.5204, 0.019], ["Fe", "1a", 0.478, 0.8355, 0.3347], ["Fe", "1a", 0.4938, 0.1876, 0.6654], ["Fe", "1a", 0.9869, 0.3613, 0.3259], ["O", "1a", 0.1965, 0.7083, 0.8899], ["O", "1a", 0.2931, 0.545, 0.2296], ["F", "1a", 0.1785, 0.0445, 0.2368], ["F", "1a", 0.1787, 0.3953, 0.5825], ["F", "1a", 0.2753, 0.8868, 0.5704], ["F", "1a", 0.296, 0.2231, 0.9046], ["F", "1a", 0.6832, 0.1532, 0.431], ["F", "1a", 0.6875, 0.801, 0.0942], ["F", "1a", 0.6932, 0.4865, 0.7743], ["F", "1a", 0.7739, 0.3102, 0.0872], ["F", "1a", 0.7919, 0.6612, 0.4626], ["F", "1a", 0.793, 0.9728, 0.7558]]}}, "notes_on_the_results": {"notes": ["Through their 1 O and 5 F, Fe1, Fe2, Fe4 and Fe6 each share edges with 2 Fe, and corners with 8 Fe (Fe–O/F–Fe 116 to 141°). Through its 2 O and 4 F, Fe3 shares edges with 2 Fe, and corners with 8 Fe (Fe–O/F–Fe 120 to 141°). Through its 6 F, Fe5 shares edges with 2 Fe, and corners with 8 Fe (Fe–F–Fe 124 to 140°).", "Another structure of this formula, one from the Materials Project in space group C2/m, lies 23 meV per atom below the crystal. That structure has a formation energy of −2.384 eV per atom and 11.8 Å³ per atom, and is listed with 18 atoms in its primitive cell. On its own mesh of k-points, that structure's gap is 1.1 eV in r²SCAN+U (a full calculation may find another magnetic order, and a gap that differs by about 1 eV).", "Occupations of the d shells' natural orbitals, out of 1 for each spin, with U = 2.5 eV on Fe: Fe1, majority 1.00 × 3, 0.99 × 2 and minority 0.98, 0.10, 0.07, 0.04, 0.03; Fe2, majority 1.00 × 2, 0.99 × 3 and minority 0.27, 0.16, 0.15, 0.10, 0.06; Fe3, majority 1.00, 0.99 × 4 and minority 0.27, 0.19, 0.15, 0.10, 0.08; Fe4, majority 1.00 × 3, 0.99 × 2 and minority 0.98, 0.10, 0.06, 0.04, 0.02. Other sites are left out.", "The electrons with a U may settle in several states, and this is the lowest that a search found in this cell.", "The band gap runs from the top of the valence bands at the zone-boundary point k = (0.5, 0.5, −0.5) in the spin of the positive moments to the bottom of the conduction bands at the zone-boundary point k = (0.5, 0, 0) in the other. The least direct gap within one spin lies at the zone-boundary point k = (0.5, 0, 0). Here k is in the reciprocal axes of the conventional cell."]}, "run_times": {"relaxation_and_ground_state": ["The learned potential PET-OMat, first guess at the structure, which DFT may not use (18 atoms): 10 s on 4 vCPUs (AMD EPYC).", "r²SCAN+U single point, 57 runs (spin-polarised): from 17 s (18 atoms, 60 k-points, light settings) to 4.2 min (36 atoms, 98 k-points) on 16 vCPUs, summing to 42 min.", "r²SCAN+U single point, 3 runs (18 atoms, light settings): from 22 s (60 k-points) to 50 s (24 k-points, spin-polarised) on 4 vCPUs (Intel Xeon), summing to 98 s.", "r²SCAN+U search for the lowest filling of the orbitals, 2 runs (18 atoms, 12 k-points, spin-polarised, light settings): 74 s to 14 min each on 4 vCPUs (Intel Xeon).", "r²SCAN+U relaxation, 3 runs (spin-polarised): from 97 s (18 atoms, 90 k-points, 6 steps) to 2.5 min (36 atoms, 50 k-points, 7 steps) on 16 vCPUs (Intel Xeon), summing to 5.9 min.", "r²SCAN+U single point with band energies, 2 runs (18 atoms, 196 k-points, spin-polarised): 41 s (bands at 29 k-points) and 2.6 min (bands at 332 k-points) on 16 vCPUs (Intel Xeon).", "Together these used 15 vCPU-hours."]}}